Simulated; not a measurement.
{"title": "Diffusion of K through Ta₂C, by Ta vacancies", "series": ["Guests in Ta₂C, on the Ta site", "K in conducting carbides, on a metal's site"], "method": "Plane-wave PAW DFT in our DFT code, in a neutral periodic cell of the ideal crystal, of fixed size, at 0 K, with no zero-point energy or spin–orbit coupling. The learned potential PET-OMat-S 1.0 proposed starting structures, and gives none of the values. r²SCAN relaxed them with quicker settings: a 2×2×2 k-mesh, a smearing of 0.2 eV, coarser grids, larger cores for a host's late metals, and plane waves that fade out around 390 eV. r²SCAN's energies are single points at those structures, on a 6×6×6 mesh (interpolated from a coarser one) with that cutoff at 390 eV and a search for lower electronic and magnetic states, and are extrapolated from a smearing of 0.1 eV to none. PBEsol, RPBE and optB86b-vdW gave single points on the coarse mesh, with spin only where r²SCAN has moments and with those structures stretched to each one's own lattice, and take r²SCAN's correction for the mesh. Tantalum has 13 valence electrons.", "search": "The potential found 21 forms and tried 129 paths between them. r²SCAN then made 17 relaxations, screened the saddles that could matter by single points, and made 6 climbing-image elastic bands, from bent starts. No saddle's vibrations were calculated. The search allows one vacancy, within 5.5 Å of the guest, and at most one host atom on a wrong site, so it leaves out clusters of vacancies. This is diffusion through the perfect lattice, while in a real film grain boundaries are often much faster.", "definitions": "The migration barrier is the highest saddle of the lowest path found on which the guest can travel without end, over the defect's lowest form. The pair has to travel as a whole, so the vacancy must also get round the guest, or leave it and come back. A binding energy is positive where the two attract. The activation energies are the highest saddle over the lone guest on its site, with and without the cost of making the vacancy, and hold at low temperature while few guests are paired. But where a vacancy costs less than the binding energy, most guests on these sites are paired in equilibrium, so the one with equilibrium vacancies counts from the pair, and equals the migration barrier. Clusters aren't allowed for. A guest that prefers another sort of site has to pay that difference too. A removed host atom goes to a reservoir at either of two limits. Each is where the host meets that pure element (body-centred cubic Ta; diamond) or, if that comes first, where the other element's vacancies cost nothing. Each method has its own limits, which are named as in r²SCAN. These are outer bounds, which ignore antisites, the host's other compounds and any that the guest would form. A relaxation volume is by how much the defect would swell the crystal at a fixed shape (which the bulk modulus also assumes), and directions are on the conventional cell's three axes.", "known_errors": "Against measurements, the main method's activation energies with equilibrium vacancies, taken at a pure element's chemical potential or midway between the two and not at these records' narrower limits, were 51% off on average (2.25 eV, and at worst 101% too high, for Mo in MoSi₂) for 10 cases in TiC, ZrC, NbC, NiAl, MoSi₂, TiSi₂, CoSi₂ and TiN, and 9 were too high. That misses our mark for the values. The other functionals erred alike. The cell's size and the search's limits explain a part. The rest, which wasn't tested, is probably that real samples are off stoichiometry, and diffuse by clusters of defects or along boundaries. So diffusion in a real film may be many decades faster. The barrier wasn't checked apart from the other terms. In tests, a final mesh 1.6 times as dense moved 9 barriers by 0.01 eV on average (0.4% of their size, and 0.03 eV at most), and 21 vacancies' formation energies by 0.03 eV on average (1.4% of their size, and 0.13 eV at most). Cells of twice the size moved 14 barriers by 0.09 eV on average (3.0% of their size, and 0.39 eV at most), and 12 vacancies' formation energies by 0.07 eV on average (2.3% of their size, and 0.29 eV at most). VASP in our DFT code's place moved 7 barriers by 0.01 eV on average (0.3% of their size, and 0.02 eV at most), and 4 vacancies' formation energies by 0.01 eV on average (0.3% of their size, and 0.02 eV at most). The search can miss a lower path or form. Of 53 routes that a test searched again, twice as hard and with other potentials, 4 ended with a saddle or a resting form over 0.1 eV lower, and 2 with one that much higher, by up to 23% of the barrier. Binding energies are less sure in proportion. The denser mesh moved 7 of them by 0.03 eV on average (9% of their size, and 0.06 eV at most), and the larger cells moved 10 by 0.04 eV (10%, and 0.14 eV at most).", "host": {"name": "Ta₂C", "structure": "anti-CdI₂ type", "space_group": "P-3m1 (164)", "r²SCAN lattice constants, Å": [3.11, 3.11, 4.942], "r²SCAN bulk modulus, GPa": 270, "supercell": "108 sites, at least 11.85 Å from their images", "formation energy, eV per atom": {"r²SCAN": -0.73, "PBEsol": -0.67, "RPBE": -0.66, "optB86b-vdW": -0.66}, "r²SCAN mean Bader charges, e": {"Ta": 1.0, "C": -2.01}, "r²SCAN chemical potentials, in eV from the pure elements'": {"Ta-rich": {"Ta": 0.0, "C": -2.19}, "C-rich": {"Ta": -1.1, "C": 0.0}}}, "values": {"migration barrier, eV": {"r²SCAN": 5.11, "PBEsol": 4.92, "RPBE": 4.89, "optB86b-vdW": 4.79}, "vacancy's formation energy, eV": {"against pure Ta": {"r²SCAN": 5.46, "PBEsol": 5.68, "RPBE": 5.16, "optB86b-vdW": 5.49}, "Ta-rich": {"r²SCAN": 5.46, "PBEsol": 5.68, "RPBE": 5.16, "optB86b-vdW": 5.49}, "C-rich": {"r²SCAN": 4.36, "PBEsol": 4.68, "RPBE": 4.17, "optB86b-vdW": 4.5}}, "activation energy with equilibrium vacancies, eV": {"Ta-rich": {"r²SCAN": 7.48, "PBEsol": 7.75, "RPBE": 7.1, "optB86b-vdW": 7.44}, "C-rich": {"r²SCAN": 6.38, "PBEsol": 6.75, "RPBE": 6.11, "optB86b-vdW": 6.44}}, "binding energy of the lowest pair, eV": {"r²SCAN": 3.09, "PBEsol": 2.86, "RPBE": 2.94, "optB86b-vdW": 2.85}, "activation energy at a fixed concentration of vacancies, eV": {"r²SCAN": 2.02, "PBEsol": 2.07, "RPBE": 1.94, "optB86b-vdW": 1.95}, "r²SCAN binding energy of a pair 4.94 Å apart, partly with the quicker settings, eV": 0.04, "the path's highest hop that moves the guest": {"in which": "the guest moves 2.35 Å", "its top over the lowest pair, eV": {"r²SCAN": 2.96, "PBEsol": 2.76, "RPBE": 2.83, "optB86b-vdW": 2.82}}, "directions": "That barrier is for travel within the (0 0 1) plane or any equivalent. A vacancy that goes further than 5.5 Å from the guest wasn't tried, and might open more directions at that barrier.", "migration barrier in all three dimensions (an upper bound), eV": {"r²SCAN": 7.83, "PBEsol": 7.38, "RPBE": 7.37, "optB86b-vdW": 7.31}, "agreement": "r²SCAN, PBEsol, RPBE and optB86b-vdW put the migration barrier from 4.79 to 5.11 eV, a spread of 6% of r²SCAN's value."}, "rates": {"about": "Each is log₁₀ of a rate in s⁻¹, as ν exp(−E/kT) with that functional's energy. ν is 3.5 THz, the frequency in a sine-shaped well of the limiting hop's r²SCAN height, length and mass. That leaves out the entropy and the number of equivalent hops, which can add two or more decades, and an error of 0.1 eV is 0.75 decades at 400 °C.", "one pair's passages over the highest saddle": {"100 °C": {"r²SCAN": -56.5, "PBEsol": -53.9, "RPBE": -53.4, "optB86b-vdW": -52.2}, "400 °C": {"r²SCAN": -25.7, "PBEsol": -24.3, "RPBE": -24.0, "optB86b-vdW": -23.3}, "800 °C": {"r²SCAN": -11.5, "PBEsol": -10.6, "RPBE": -10.4, "optB86b-vdW": -10.0}}}, "the lowest form, in r²SCAN": {"form": "The guest lies off the sites, 1.12 Å from the nearest. Empty sites: Ta (1.1 Å from the guest), Ta (1.9 Å from the guest).", "guest's nearest atoms' distances, Å": {"C": [2.74, 2.74, 3.16, 3.16, 3.26], "Ta": [2.8, 2.8, 2.92, 2.92, 3.3, 3.3]}, "guest's moment, μB": 0.0, "relaxation volume, Å³": 4.0, "atoms around the guest (x y z from it, Å)": "C -0.49 1.57 2.19; C 1.11 -1.21 2.19; Ta -2.22 0.68 -1.58; Ta -0.52 -2.26 -1.58; Ta 1.03 2.54 1.01; Ta 2.72 -0.38 1.01; C -0.59 1.50 -2.72; C 1.00 -1.26 -2.72; C -2.09 -1.21 2.19; Ta -2.05 2.40 0.96; Ta 1.05 -2.98 0.96"}, "the highest saddle, in r²SCAN": {"on a hop in which": "an atom of Ta moves 3.29 Å", "that atom's nearest atoms' distances, Å": {"C": [2.31, 2.87, 2.89], "Ta": [2.5, 2.75, 2.9, 2.94], "K": [2.79]}, "guest's nearest atoms' distances, Å": {"C": [2.56, 2.61, 2.64], "Ta": [2.79, 2.82, 2.83, 3.16, 3.16, 3.18, 3.22, 3.23]}, "guest's moment, μB": 0.0, "relaxation volume, Å³": 5.5, "atoms around the guest (x y z from it, Å)": "C 1.62 -0.85 1.79; C -1.66 -0.77 1.86; C -0.02 1.95 1.79; Ta -0.56 -2.53 -1.02; Ta 1.67 1.06 -2.01; Ta -1.71 1.03 -2.00; Ta -3.11 0.03 0.56; Ta 3.12 0.09 0.53; Ta 1.69 -2.63 0.57; Ta -1.57 2.76 0.52; Ta 1.53 2.80 0.53; Ta -0.05 -1.67 2.91; Ta 1.51 0.96 2.98"}, "path": {"about": "Energies here are r²SCAN's with the quicker settings, over form A, which is the lowest with the final ones. These hops can be repeated without end, and each round advances the guest by 1.56 Å along [1 0 0] on average.", "forms": {"A": {"energy, eV": 0.0, "form": "The guest lies off the sites, 1.12 Å from the nearest. Empty sites: Ta (1.1 Å from the guest), Ta (1.9 Å from the guest)."}, "B": {"energy, eV": 2.52, "form": "The guest is on a site of Ta, 0.51 Å from its centre. Empty site: Ta (2.8 Å from the guest)."}}, "hops": [{"from": "A", "to": "B", "in which": "an atom of Ta moves 3.29 Å", "top, eV": 5.11}, {"from": "B", "to": "B", "in which": "the guest moves 2.35 Å", "top, eV": 2.91}, {"from": "B", "to": "A", "in which": "an atom of Ta moves 3.29 Å", "top, eV": 5.11}, {"from": "A", "to": "A", "in which": "the guest moves 0.81 Å", "top, eV": 0.01}]}, "run_times": ["r²SCAN relaxation of the perfect supercell, in our DFT code (108 atoms): 64 s on 16 vCPUs (AMD EPYC).", "r²SCAN single points at the full cutoff, on the fine mesh with a search for lower electronic states, and on the coarse mesh, in our DFT code, 2 runs (107 to 108 atoms): 641 to 657 s each on 16 vCPUs (AMD EPYC).", "single points in PBEsol, RPBE, optB86b-vdW, in our DFT code, 2 runs (107 to 108 atoms): 102 to 114 s each on 8 vCPUs (AMD EPYC).", "relaxations of a reference crystal or molecule in each functional, in our DFT code, 8 runs (1 to 8 atoms): 4 to 23 s each on 8 vCPUs (AMD EPYC).", "a search for forms and paths with the learned potential PET-OMat-S 1.0, which only proposes structures (107 atoms): 878 s on 8 vCPUs (AMD EPYC).", "a stretch of the search for the lowest path, which is many r²SCAN relaxations and elastic bands, in our DFT code (107 atoms): 139 s on one H100.", "r²SCAN single points at the full cutoff, on the fine mesh with a search for lower electronic states, and on the coarse mesh, in our DFT code, 5 runs (107 to 108 atoms): 29 to 32 s each on one H100.", "single points in PBEsol, RPBE, optB86b-vdW, in our DFT code, 2 runs (107 to 108 atoms): 11 to 33 s each on one H100.", "a search for single sites' forms with the learned potential PET-OMat-S 1.0, which only proposes structures, 2 runs (107 to 108 atoms): 50 to 214 s each on 4 vCPUs (AMD EPYC, Intel Xeon).", "r²SCAN relaxations of one site, in our DFT code, 2 runs (107 to 108 atoms): 133 to 220 s each on 8 vCPUs (AMD EPYC, AMD EPYC 9755)."]}